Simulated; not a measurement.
{"formula": "HgSbAs", "space_group": "R3m", "property": "surface energy and work function", "of": {"face": "(1 0 -1 10)", "terminations": ["Hg, with As at 1.52 Å beneath it as cut", "Sb, with As at 0.71 Å beneath it as cut"]}, "method": {"name": "r²SCAN+rVV10 on a slab", "program": "dft", "known_error": "In our r²SCAN tests, work functions were 0.2 eV too low on average and up to 0.7 (37 faces of 16 crystals), and five elements' mean surface energies within 21% of measurement; compounds' are untested."}, "notes": ["The surface stress is rough: in our test on one face of a metal, it went from 0.8 to 1.9 N/m with the mesh and the thickness.", "The cut isn't flat, but goes round some atoms.", "The cut breaks 15.9 Hg–Sb (3.53 Å), 2.0 Hg–As (3.31 Å) and 2.0 Sb–As (2.68 Å) bonds per nm², for the two new faces together.", "The slab's two sides differ, so its energy and stress are their means, and any pair of numbers is in the order of the terminations.", "The slab is bare and stoichiometric. A learned potential (PET-OMat) chose its cut and starting positions, from which r²SCAN+rVV10 relaxed it, with its middle held. A reconstruction may have been missed, and no other thickness was tried.", "The values leave out spin–orbit coupling."], "caution": "Some of these results are doubtful; see the notes after them.", "structure": {"cell": {"a": 3.864, "c": 19.985}, "sites": [["Hg", "3a", 0, 0, 0], ["Sb", "3a", 0, 0, 0.4699], ["As", "3a", 0, 0, 0.2113]], "relaxed_in": "r²SCAN+rVV10", "starting_structure": "a calculated one from the Alexandria database", "slab": {"atoms": 27, "thickness_A": 15.4, "surface_cell": {"a": 3.86, "b": 12.99, "gamma": 90.0}}}, "values": {"mean_surface_energy_J_per_m2": 0.38, "work_function_eV": [4.71, 4.47], "mean_tensile_surface_stress_averaged_over_directions_N_per_m": 0.3, "outer_atoms_move_out_from_slab_middle_A": [{"Hg": -0.1}, {"Sb": -0.32}]}, "ground_state": {"method": "r²SCAN+rVV10", "program": "dft", "energy_above_hull_meV_per_atom": 75, "magnetic_order": "none"}, "notes_on_the_results": {"notes": ["Relaxing moves Hg atoms by up to 1.1 Å, so the values are of a face that has rearranged, and may no longer end as it was cut.", "The atoms of so soft a crystal can stay where the learned potential left them, with forces under the limit, so the outer atoms' moves are unsure.", "Another cut of this face, which the learned potential puts about as low or lower, wasn't calculated to the end or failed a check.", "The remaining notes are on the crystal's structure and ground state.", "The crystal's strongest bonds, judged by their lengths, formed layers before its relaxation, and now form a three-dimensional network."]}, "run_times": {"this_property": ["The learned potential PET-OMat, first guess at the structure, which DFT may not use (3 atoms): 19 s on 4 vCPUs (AMD EPYC).", "The learned potential PET-OMat, screening and relaxations of candidate slabs, 3 runs (at most 112 atoms): from 52 s (1 face) to 2.3 min (12 faces) on 16 vCPUs (AMD EPYC), summing to 4.3 min.", "r²SCAN+rVV10 relaxation in a fixed cell, 2 runs (6 atoms, 100 k-points, cell with vacuum): 22 s (6 steps) and 22 s (5 steps) on 4 vCPUs (AMD EPYC).", "r²SCAN+rVV10 relaxation in a fixed cell, 4 runs (cell with vacuum): from 3.7 min (21 atoms, 40 k-points, 14 steps) to 4.3 min (21 atoms, 40 k-points, 16 steps) on 16 vCPUs (AMD EPYC), summing to 16 min.", "r²SCAN+rVV10 single point, 4 runs: from 14 s (6 atoms, 196 k-points, cell with vacuum) to 85 s (3 atoms, 2,520 k-points) on 4 vCPUs (AMD EPYC), summing to 2.5 min.", "r²SCAN+rVV10 single point, 5 runs: from 26 s (3 atoms, 2,660 k-points) to 95 s (21 atoms, 84 k-points, cell with vacuum) on 16 vCPUs (AMD EPYC), summing to 6.6 min.", "r²SCAN+rVV10 single point with band energies, 2 runs (6 atoms, 196 k-points, bands at 16 k-points, cell with vacuum): 21 s each on 4 vCPUs (AMD EPYC).", "Together these used 7.4 vCPU-hours.", "These runs were for 6 cuts of its faces together."]}}